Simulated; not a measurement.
{"formula": "Ba2Mg4InGe3", "space_group": "P-4m2", "property": "plasma frequency and Fermi velocity", "method": {"name": "r²SCAN", "program": "The DFT code and BoltzTraP2 26.3.1", "known_error": "In our tests on 28 metals, its plasma frequencies missed the measured ones by 13% in the median and were mostly too high, most of all in the magnets Fe and FeSn, at 1.7 and 2.6 times the measured."}, "notes": ["BoltzTraP2 interpolated the bands from 528 irreducible k-points. The sums over the Fermi surface are at 300 K, without spin–orbit coupling. The plasma frequency is Drude's, unscreened. All electrons are taken to have one mean free path λ, which isn't calculated. Correlations that make electrons heavier are left out."], "structure": {"cell": {"a": 4.691, "c": 11.697}, "sites": [["Ba", "2g", 0, 0.5, 0.2432], ["Mg", "1a", 0, 0, 0], ["Mg", "1b", 0.5, 0.5, 0], ["Mg", "2g", 0, 0.5, 0.6408], ["In", "1c", 0.5, 0.5, 0.5], ["Ge", "1d", 0, 0, 0.5], ["Ge", "2g", 0, 0.5, 0.8702]], "relaxed_in": "r²SCAN", "starting_structure": "a calculated one from the Alexandria database"}, "values": {"plasma_frequency_eV": 3.67, "rms_fermi_velocity_1e5_m_per_s": 6.56, "resistivity_times_mean_free_path_1e-16_ohm_m2": 30.3, "lowest_plasma_frequency_eV": 0.85, "highest_plasma_frequency_eV": 4.45, "resistivity_times_mean_free_path_along_best_axis_1e-16_ohm_m2": 21.3, "resistivity_times_mean_free_path_along_worst_axis_1e-16_ohm_m2": 195}, "ground_state": {"method": "r²SCAN", "program": "dft", "energy_above_hull_meV_per_atom": 41, "magnetic_order": "none"}, "notes_on_the_results": {"notes": ["The plasma frequency is 4.45 eV in the ab plane and 0.85 along c, with a root mean square of 3.67. On their own k-mesh, these sums have 0.31 states per eV and atom at the Fermi level.", "The resistivity times λ is 21.3 × 10⁻¹⁶ Ω m² in the ab plane and 195 along c, with a harmonic mean of 30.3."]}, "run_times": {"this_property": ["r²SCAN single point with band energies (10 atoms, 196 k-points, bands at 40 k-points): 25 s on 4 vCPUs (AMD EPYC).", "r²SCAN single point with band energies, 6 runs (10 atoms, 196 k-points): from 12 s (bands at 92 k-points) to 27 s (bands at 528 k-points) on 16 vCPUs (AMD EPYC), summing to 2.1 min.", "BoltzTraP2, band interpolation and Boltzmann transport, 4 runs (10 atoms, 4 bands): from 3 s (40 irreducible k-points) to 6 s (528 irreducible k-points) on 4 vCPUs (AMD EPYC), summing to 17 s.", "Together these used 37 vCPU-minutes."]}}